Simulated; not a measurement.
{"formula": "AgGa5Te8", "space_group": "P-42m", "property": "refractive index and optical absorption", "method": {"name": "r²SCAN+rVV10 by independent particles, moved to HSE06's gap, without excitons, local fields, phonons or spin–orbit coupling", "program": "dft", "known_error": "In our tests on 54 crystals with direct gaps over 1.2 eV, it missed the refractive index measured below the gap by 3% on average, while Abbe numbers were about a quarter too high, and absorption near the edge was often only half the measured."}, "notes": ["If p, d or f levels of Te form a band edge, spin–orbit coupling mixes them, which can shrink the spread between polarisations.", "The onsets share the error of HSE06's gap. In our tests on 80 compounds of Cu or Ag, HSE06 missed the measured gap by 0.35 eV on average, and was usually too narrow.", "The remaining notes are on the crystal's structure and ground state.", "r²SCAN+rVV10 puts Cu's and Ag's filled d levels too high, so such a compound's gap is typically 0.6 to 1.1 eV too narrow, and can close.", "With spin–orbit coupling a gap in r²SCAN+rVV10 is usually too narrow, so it needn't be nearer the real one than the gap without."], "caution": "Some of these results are doubtful; see the notes after them.", "values": {"refractive_index_at_long_wavelengths": 3.12, "electronic_permittivity": 9.71, "refractive_index_at_589_nm": 3.44, "refractive_index_at_589_nm_by_polarisation": {"across c": 3.31, "along c": 3.68}, "birefringence_at_long_wavelengths": 0.04, "birefringence_at_589_nm": 0.379, "abbe_number": null, "onset_of_direct_absorption_at_1_per_μm_eV": 1.13, "onset_above_band_gap_eV": 0.12, "onset_of_direct_absorption_at_10_per_μm_eV": 2.37, "direct_absorption_at_589_nm_per_μm": 7.5, "efficiency_of_an_ideal_solar_cell_0.5_μm_thick_by_direct_absorption_percent": 28.1}, "structure": {"cell": {"a": 5.921, "c": 12.251}, "sites": [["Ag", "1a", 0, 0, 0], ["Ga", "1b", 0.5, 0.5, 0.5], ["Ga", "4m", 0, 0.5, 0.2512], ["Te", "4n", 0.2301, 0.2301, 0.3877], ["Te", "4n", 0.2716, 0.2716, 0.8742]], "relaxed_in": "r²SCAN+rVV10", "starting_structure": "a calculated one, made by putting other elements into a structure from the Materials Project or the Crystallography Open Database and relaxing it with the learned potential PET-OMat"}, "ground_state": {"method": "r²SCAN+rVV10", "program": "dft", "energy_above_hull_meV_per_atom": 6, "magnetic_order": "none"}, "notes_on_the_results": {"notes": ["Every transition is moved up by 0.38 eV, which makes the least direct gap 1.08 eV, as in HSE06. The band gap in HSE06 is 1.02 eV, and without phonons nothing is absorbed between the two.", "The transition across r²SCAN+rVV10's least direct gap, at Γ, is allowed: its Kane energy 2|p|²/m is 1.64 eV, as a mean over polarisations (2.5 across c and 0.00 along c). That is summed over the 2 transitions within about 0.03 eV of the lowest.", "Some polarisation reaches 1 per μm at 1.12 eV, and at 1.21 eV all of them do, a spread of 0.10 eV. By axis, it is first reached at 1.12 eV across c and 1.21 eV along c.", "Up to 8 eV, the mean ε₂, smoothed by 0.1 eV, has peaks of 13 at 4.4 eV and 14 at 5.0 eV.", "Light of 589 nm lies above the direct gap, so the index there is the real part of a complex one, which we haven't tested and which can change fast with the wavelength. The mean index rises by 0.3772 from 656 to 486 nm, for an Abbe number of 6.5, which doesn't count, since the crystal absorbs at or near those wavelengths.", "Sunlight (AM1.5G) offers 47.3 mA/cm² above the band gap of 1.02 eV, of which a film 500 nm thick on a mirror, with no reflection at its front, absorbs 42.1 by direct transitions. With only the radiative loss of a perfect absorber with that gap, a film's efficiency would be 28.1%.", "Spin–orbit coupling, which is left out, narrows the least direct gap by 0.19 eV, and may move the onsets by as much. The absorption at 589 nm could then be much stronger.", "The remaining notes are on the crystal's structure and ground state.", "Another structure of this formula, one built by analogy with a form of AgIn₅Te₈, in space group C2, lies 6 meV per atom below the crystal."]}, "run_times": {"this_property": ["HSE06 single point with band energies (14 atoms, 75 k-points, bands at 5 k-points): 57 s on 16 vCPUs (AMD EPYC).", "HSE06 single point (14 atoms, 75 k-points): 42 s on 16 vCPUs (AMD EPYC).", "r²SCAN+rVV10 single point with independent-particle optics (14 atoms, 72 k-points, 181 bands, k·p interpolation between the k-points): 94 s on 4 vCPUs (AMD EPYC).", "r²SCAN+rVV10 single point with independent-particle optics (14 atoms, 72 k-points, 1 k-point for the optics, 23 empty bands): 51 s on 4 vCPUs (AMD EPYC).", "Together these used 36 vCPU-minutes."]}}